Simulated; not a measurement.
{"formula": "GaSb", "space_group": "F-43m", "property": "a dopant's or impurity's charge states, levels and formation energy", "of": {"defect": "interstitial B"}, "series": ["Guests between the atoms in GaSb (F-43m)", "B between the atoms in different crystals"], "results": {"r²SCAN+rVV10": {"method": {"name": "r²SCAN+rVV10 supercell at one k-point, searched from several starting structures in PBEsol, corrected for its size, and set against HSE06's band edges, with the energies of the states that are stable or nearly so from a larger supercell of 128 atoms at four k-points", "program": "VASP 6.6.1 for the supercells and the alignment of the band edges, and our DFT code for the host's permittivities, gap in HSE06 and competing phases, with our own scripts for the search, the relaxations and the size correction", "known_error": "As it's run here, against 10 measured levels of interstitials (all in Si or Ge), this method was 0.08 eV off on average, or 7% of the gap (18% at worst), where guessing mid-gap is 27% off. Any that it didn't find in the gap (2) count as at its edge. That passed our mark. The tests of the method as it's run here weren't blind: the calculation, and our rules for which values count, were refined after results on those cases had been seen, though nothing was fitted to them. Formation energies were checked only for 8 interstitial 3d metals in Si, and were 0.43 eV (16%) from measured ones on average, and mostly too low.", "formation_energies": "They are VASP's, all raised by 0.01 eV, which is our DFT code's difference from it on single points at a charge of +1, each with its own elements. That is because VASP's PAW files here are lighter."}, "values": {"host_band_gap_in_HSE06_eV": 0.88, "stable_charges": [1, -1], "transition_levels": [{"charges": "+1/-1", "above_valence_band_eV": 0.54, "below_conduction_band_eV": 0.34}], "formation_energy_with_fermi_level_at_valence_band_top_eV": {"+1": 3.27, "-1": 4.35}, "formation_energy_with_fermi_level_in_mid_gap_eV": 3.71, "growth_for_these_energies": {"favours_the_defect": "most", "chemical_potentials_from_elements_at_0_K_eV": {"B": 0.0}, "in_equilibrium_with": ["elemental B"]}}, "bader_charges": {"method": "Bader's partition of r²SCAN+rVV10's density in our DFT code, on VASP's structures and spins, in units of e. They are usually much smaller than formal charges.", "by_the_cell's_charge": {"+1": {"guest": -0.34, "nearest_neighbours": [{"element": "Ga", "count": 1, "mean_charge": 0.24, "in_the_perfect_crystal": 0.37}, {"element": "Sb", "count": 4, "mean_charge": -0.17, "in_the_perfect_crystal": -0.37}]}, "−1": {"guest": -0.64, "nearest_neighbours": [{"element": "Ga", "count": 2, "mean_charge": 0.43, "in_the_perfect_crystal": 0.37}, {"element": "Sb", "count": 2, "mean_charge": -0.17, "in_the_perfect_crystal": -0.37}]}}}, "second_code": {"method": "Our DFT code repeated the stable states in r²SCAN+rVV10 as single points on VASP's structures and spins, with its own PAW files and its own energies of the elements. It then searched each for a lower electronic state, with the spin free and the atoms held. The structures, the band edges, any change in a larger supercell and any hydrogen-like estimate are taken from the first calculation, so those aren't checked.", "levels_above_valence_band": {"(+1/−1)": {"VASP_eV": 0.54, "dft_eV": 0.53, "difference_as_percent_of_the_gap": -1.6}}, "formation_energy_from_the_elements_in_mid_gap": {"VASP_eV": 3.7, "dft_eV": 3.71, "difference_as_percent": 0.3}, "search_by_charge": {"+1": "It found no state more than 0.05 eV lower.", "−1": "It found no state more than 0.05 eV lower."}}}, "HSE06": {"method": {"name": "HSE06 supercell at one k-point, with the atoms relaxed from where r²SCAN+rVV10 left them after a search in PBEsol, and corrected for its size, with r²SCAN+rVV10's changes of energy in a larger supercell of 128 atoms at four k-points", "program": "Our DFT code, after the semilocal runs in VASP 6.6.1, with our own scripts for the search, the relaxations and the size correction", "known_error": "As it's run here, against 9 measured levels of interstitials (all in Si or Ge), this method was 0.13 eV off on average, or 12% of the gap (28% at worst), where guessing mid-gap is 26% off. Any that it didn't find in the gap (2) count as at its edge. That missed our pass mark, since it lacked over a fifth of the levels. It gave no value for 1 more. The tests of the method as it's run here weren't blind: the calculation, and our rules for which values count, were refined after results on those cases had been seen, though nothing was fitted to them."}, "values": {"host_band_gap_eV": 0.88, "stable_charges": [1, -1], "transition_levels": [{"charges": "+1/-1", "above_valence_band_eV": 0.58, "below_conduction_band_eV": 0.3}]}}, "DD-RSH-CAM": {"method": {"name": "DD-RSH-CAM supercell at one k-point, with the atoms relaxed from where r²SCAN+rVV10 left them after a search in PBEsol, and corrected for its size, with r²SCAN+rVV10's changes of energy in a larger supercell of 128 atoms at four k-points", "program": "Our DFT code, after the semilocal runs in VASP 6.6.1, with our own scripts for the search, the relaxations and the size correction", "known_error": "As it's run here, against 9 measured levels of interstitials (all in Si or Ge), this method was 0.23 eV off on average, or 20% of the gap (54% at worst), and mostly too high, where guessing mid-gap is 26% off. Any that it didn't find in the gap (2) count as at its edge. That missed our pass mark, since it lacked over a fifth of the levels. It gave no value for 1 more. The tests of the method as it's run here weren't blind: the calculation, and our rules for which values count, were refined after results on those cases had been seen, though nothing was fitted to them."}, "values": {"host_band_gap_eV": 1.01, "stable_charges": [1, -1], "transition_levels": [{"charges": "+1/-1", "above_valence_band_eV": 0.64, "below_conduction_band_eV": 0.38}]}}}, "agreement": "The functionals r²SCAN+rVV10, HSE06 and DD-RSH-CAM agree that this defect can turn positive (a donor level) or negative (an acceptor level), and that it is stable at a charge of +1 and −1. A level counts here however deep it is, and needn't dope the crystal. The one level that can be compared is (+1/−1): r²SCAN+rVV10, HSE06 and DD-RSH-CAM put it 61%, 66% and 63% of the way up their gaps, and differ by 5% of the gap. These results aren't independent: the hybrids start from r²SCAN+rVV10's structures and spins, or from each other's, and try no other charge, and r²SCAN+rVV10 takes HSE06's band edges.", "formation_energy_from_the_elements_in_mid_gap": {"about": "The guest comes from its element at 0 K, and any atom that it replaces returns to its own, so no compound limits their chemical potentials. The Fermi level is in the middle of HSE06's gap, and each method has its own lowest charge there. The elements have r²SCAN's structures and magnetic orders in each method, but for weak moments and moves worth under 0.05 eV, and any change that r²SCAN found in a larger supercell is added in each. Unless it's noted otherwise, the r²SCAN and rev-vdW-DF2 values are VASP's, shifted by our DFT code's difference from it on single points in r²SCAN. The HSE06 value comes from the same code and supercells as its levels, with no dispersion forces. The rev-vdW-DF2 value comes from single points in VASP on r²SCAN's structures and spins, at each charge within 0.5 eV of the lowest in r²SCAN. HSE06's and rev-vdW-DF2's formation energies haven't been checked against measurements.", "r²SCAN+rVV10": {"program": "VASP, shifted towards our DFT code", "charge": 1, "energy_eV": 3.71}, "HSE06": {"program": "our DFT code", "charge": 1, "energy_eV": 3.78, "by_charge_with_fermi_level_at_valence_band_top_eV": {"+1": 3.34, "−1": 4.5}}, "rev-vdW-DF2": {"program": "VASP, shifted towards our DFT code", "charge": 1, "energy_eV": 3.2}, "agreement": {"on_the_sign": "they agree", "spread_eV": 0.58, "spread_as_percent_of_the_mean_size": 16}}, "explaining_quantities": {"about": "These are for the first supercell, and the charges that came out stable, except those whose energy is only an estimate. Each functional relaxes from the last one's structure, and stops once it's predicted to gain under 8 meV more (16 in r²SCAN, after its first step), so distances may be a few hundredths of an Å off its own minimum, or still the last one's. One k-point can split bonds that should be equal, by as much as 6% for a soft centre in a narrow gap, and so a splitting of that size doesn't show a real distortion. A guest's move off its site may be false too. Orbitals are Kohn–Sham ones at the supercell's one k-point, which misses the band edges, and count from that functional's own valence-band top with no correction for the cell's charge, so they aren't transition levels. The nearest atoms needn't all be bonded.", "host_band_edges_on_r²SCAN+rVV10's_structure_with_the_mean_potentials_aligned": {"r²SCAN+rVV10": {"valence_band_top_eV": 0.0, "conduction_band_bottom_eV": 0.5}, "HSE06": {"valence_band_top_eV": -0.2, "conduction_band_bottom_eV": 0.67}}, "host_static_permittivity_in_r²SCAN_principal_values": [16.3, 16.3, 16.3], "r²SCAN+rVV10": {"moments_and_shares": "within VASP's atomic spheres", "by_charge": {"+1": {"nearest_atoms_Å": {"Sb": [2.36, 2.42, 2.42, 2.44], "Ga": [2.75]}, "largest_move_of_a_host_atom_Å": 2.75, "the_cell's_moment_μB": 0, "highest_filled_orbital": {"eV": -0.2, "percent_on_the_guest": 0}, "lowest_empty_orbital": {"eV": 0.89, "percent_on_the_guest": 9}}, "-1": {"nearest_atoms_Å": {"Ga": [2.01, 2.09], "Sb": [2.2, 2.27]}, "largest_move_of_a_host_atom_Å": 1.61, "the_cell's_moment_μB": 0, "highest_filled_orbital": {"eV": -0.04, "percent_on_the_guest": 4}, "lowest_empty_orbital": {"eV": 1.17, "percent_on_the_guest": 4}}}}, "HSE06": {"moments_and_shares": "Hirshfeld's and Voronoi's, in our DFT code", "by_charge": {"+1": {"no_atom_moved_in_this_functional": true, "nearest_atoms_Å": {"Sb": [2.36, 2.42, 2.42, 2.44], "Ga": [2.75]}, "largest_move_of_a_host_atom_Å": 2.75, "the_cell's_moment_μB": 0, "highest_filled_orbital": {"eV": -0.26, "percent_on_the_guest": 1}, "lowest_empty_orbital": {"eV": 1.29, "percent_on_the_guest": 8}}, "-1": {"nearest_atoms_Å": {"Ga": [2.0, 2.1], "Sb": [2.2, 2.28]}, "largest_move_of_a_host_atom_Å": 1.59, "the_cell's_moment_μB": 0, "highest_filled_orbital": {"eV": -0.1, "percent_on_the_guest": 6}, "lowest_empty_orbital": {"eV": 1.56, "percent_on_the_guest": 4}}}}, "DD-RSH-CAM": {"moments_and_shares": "Hirshfeld's and Voronoi's, in our DFT code", "by_charge": {"+1": {"nearest_atoms_Å": {"Sb": [2.34, 2.41, 2.41, 2.43], "Ga": [2.75]}, "largest_move_of_a_host_atom_Å": 2.73, "the_cell's_moment_μB": 0, "highest_filled_orbital": {"eV": -0.23, "percent_on_the_guest": 1}, "lowest_empty_orbital": {"eV": 1.25, "percent_on_the_guest": 10}}, "-1": {"nearest_atoms_Å": {"Ga": [2.01, 2.1], "Sb": [2.2, 2.27]}, "largest_move_of_a_host_atom_Å": 1.58, "the_cell's_moment_μB": 0, "highest_filled_orbital": {"eV": -0.07, "percent_on_the_guest": 7}, "lowest_empty_orbital": {"eV": 1.5, "percent_on_the_guest": 3}}}}}, "structure": {"host": {"relaxed_in": "r²SCAN+rVV10", "relaxed_by": "our DFT code", "cell": {"a": 6.105}, "sites": [["Ga", "4a", 0, 0, 0], ["Sb", "4c", 0.25, 0.25, 0.25]], "starting_structure": "a calculated one from the Materials Project"}, "defect_in_r²SCAN+rVV10": {"supercell_vectors_Å": [[9.157, 0.0, -9.157], [0.0, 9.157, -9.157], [9.157, 9.157, 0.0]], "the_16_nearest_atoms_from_the_guest_by_charge_Å": {"+1": [["Sb", 1.33, 1.42, 1.33], ["Sb", -1.4, -1.36, 1.42], ["Sb", 1.43, -1.36, -1.4], ["Sb", -1.39, 1.46, -1.38], ["Ga", -1.58, -1.58, -1.6], ["Ga", 2.97, 0.04, 2.97], ["Ga", 2.96, 3.02, -0.05], ["Ga", -0.05, 3.02, 2.96], ["Ga", 0.0, -3.01, 3.03], ["Ga", 3.03, -3.01, 0.0], ["Ga", -3.05, 0.05, 3.02], ["Ga", 3.02, 0.05, -3.06], ["Ga", 0.0, 3.06, -3.05], ["Ga", -3.05, 3.05, 0.01], ["Ga", -3.11, -3.08, 0.07], ["Ga", 0.08, -3.08, -3.12]], "-1": [["Ga", -0.36, 0.45, -1.93], ["Ga", 1.47, -1.45, -0.38], ["Sb", -1.88, -0.84, 0.79], ["Sb", 0.98, 1.96, 0.6], ["Ga", -0.57, -2.55, 2.28], ["Ga", 2.7, 0.62, 2.11], ["Sb", 1.39, -1.12, -3.05], ["Sb", 1.07, -0.91, 3.59], ["Sb", 0.91, -3.87, 0.56], ["Sb", -2.01, 2.24, -2.68], ["Sb", 4.0, -0.94, 0.4], ["Ga", -3.53, 0.73, 2.03], ["Ga", -0.53, 3.62, 1.97], ["Ga", -3.42, -2.29, -0.93], ["Ga", 2.46, 3.54, -1.04], ["Sb", -2.02, 2.21, 3.62]]}}}, "notes": {"on all the methods": ["Charges from +3 to −1 were calculated, in a supercell of 54 atoms whose images lie 12.9 Å apart. There, at one mean-value k-point, away from Γ, VASP relaxed 79 defect structures with PBEsol, and then, with r²SCAN+rVV10, the best at each charge that the defect held. A relaxation stops, often at its first step in the second functional, once it is predicted to gain under 4 meV more in the first or 8 meV in the second (16 after its first step), and that gain is counted. One that runs out of steps may have up to 50 meV left. The size correction (after Kumagai and Oba) uses a static permittivity of 16.3. Across a direct gap of only 0.53 eV that permittivity may be too large, and so the correction too small. Of the structures in PBEsol, 36 began from random places, at charges of +1, 0 and −1. Where PBEsol left other forms near the best there, the lowest few were relaxed in r²SCAN+rVV10 too. Last, four in PBEsol began from the best structure of a nearby charge. That stage, with its finds carried to nearby charges, lowered the first supercell's own state by 0.87 eV at −1.", "Only its likeliest places and some random ones were calculated, so a lower one may have been missed.", "A guest that takes a host atom's site, and leaves that atom between the others, can count as this defect too, but the search often misses such forms. The values aren't compared with those of the two as separate defects, which may cost less.", "At a charge of +1 it has in effect taken one Ga's site in the first supercell, so the atom without a site is the host's.", "Only the nearest neighbours are listed, so longer bonds may be left out.", "Every value leaves out spin–orbit coupling, which in r²SCAN+rVV10 narrows the host's gap by 0.22 eV (42%).", "The host was relaxed with its symmetry kept. On a coarser k-mesh that both codes took, VASP's gap with the supercell's PAW files differs from our DFT code's in HSE06 by +0.007 eV (+0.8%), and in DD-RSH-CAM by +0.060 eV (+5.9%). The conduction-band bottom is set by our DFT code's gap, so depths below it from VASP's cells would change by as much against VASP's own.", "DD-RSH-CAM's share of exact exchange comes from the electronic permittivity in r²SCAN, and wasn't made self-consistent. Fitted to the screening in the random-phase approximation on r²SCAN's bands, its inverse range is 1.16 Å⁻¹.", "The search can still miss a lower structure. In 91 settled defects of a random sample, twelve further random starting structures at each charge that they held lowered the least energy at some Fermi level by over 0.1 eV in 11, in r²SCAN's first supercell. The median of those falls was 0.4 eV (17% of the gap), and the largest 1.9 eV. Counting unstable charges too, 27 of 424 states fell by over 0.1 eV. This record's values include no such further random structures.", "To scale any error here, 0.1 eV is 11% of this crystal's gap in HSE06. The tests and other runs of ours that the methods' notes cite mostly used earlier builds of the programs."], "on r²SCAN+rVV10": ["Aligned by the mean electrostatic potential, HSE06's valence-band top lies 0.20 eV below r²SCAN+rVV10's, and its conduction-band bottom 0.18 eV above r²SCAN+rVV10's, whose gap is 0.50 eV with the supercell's settings. Unless it is said below, a deep level stays put while those edges move, so its depth changes by that edge's shift.", "With r²SCAN+rVV10, VASP also relaxed the states that are stable or nearly so in a larger supercell, of 128 atoms whose images lie 17.3 Å apart, and corrected them likewise. That changed their energies by +0.01 eV at +1 and +0.05 eV at −1. In that cell they and the perfect crystal were last relaxed with four k-points in place of one, which by itself changed their energies by up to 0.07 eV. One more state was run in that cell, but at a charge of 0, a carrier that was held in the first cell didn't stay localised there by our test, which can be too strict, so its energy is less sure. The results include those changes, while the structures are the first cell's. Any other charge takes the change of the nearest one that was repeated. Counting from the valence-band top, the first cell alone gave (+1/−1) at 0.52 eV.", "The level (+1/−1) takes more than one electron at once (negative U), and there the charge 0 lies 0.34 eV higher by a hydrogen-like estimate.", "At a charge of +1, it has 4 Sb at 2.36 to 2.44 Å and 1 Ga at 2.75 Å, and one Ga atom has moved 2.7 Å away from it. At a charge of −1, it has 2 Ga at 2.01 to 2.09 Å and 2 Sb at 2.20 to 2.27 Å, and one Ga atom has moved 1.6 Å towards it.", "The chemical potentials rest on energies at 0 K in r²SCAN+rVV10, by our DFT code, of the elements, the host and any competing phases, each relaxed within its symmetry and searched for lower magnetic states in small cells. Those phases were picked from lists of known and predicted crystals by earlier calculations and learned potentials' estimates, so one may have been missed. Unmeasured cells that seem to be only the host with a little of the guest weren't counted."], "on HSE06": ["Our DFT code then relaxed the perfect cell and three of the defect's structures in HSE06, on the same lattice but without dispersion forces. The perfect cell's atoms hardly moved. The valence-band top is the perfect cell's highest level, moved by HSE06's step from its k-point to the true top, and the gap of 0.9 eV is HSE06's by our DFT code.", "At each structure's end our DFT code searched for a lower electronic state, with the net spin free. The atoms were held in that search, so it can miss a state that is lower only once they have moved. For the states that count it found none more than 0.03 eV lower.", "With r²SCAN+rVV10, VASP also relaxed the states that are stable or nearly so in a larger supercell, of 128 atoms whose images lie 17.3 Å apart, and corrected them likewise. That changed their energies by +0.01 eV at +1 and +0.05 eV at −1. In that cell they and the perfect crystal were last relaxed with four k-points in place of one, which by itself changed their energies by up to 0.07 eV. One more state was run in that cell, but at a charge of 0, a carrier that was held in the first cell didn't stay localised there by our test, which can be too strict, so its energy is less sure. HSE06 wasn't run in that cell, and its energies at those charges are given the same changes. Any other charge takes the change of the nearest one that was repeated.", "As the Fermi level rises through the gap, the defect's charge goes from +1 to −1. (+1/−1) lies 0.58 eV above the valence-band top and 0.30 eV below the conduction-band bottom. It takes more than one electron at once (negative U), and there the charge 0 lies 0.30 eV higher by a hydrogen-like estimate.", "Counting from the valence-band top, the study from r²SCAN+rVV10's energies, in the same gap, has (+1/−1) at 0.54 eV.", "At a charge of +1, it has 4 Sb at 2.36 to 2.44 Å and 1 Ga at 2.75 Å, and one Ga atom has moved 2.7 Å away from it. At a charge of −1, it has 2 Ga at 2.00 to 2.10 Å and 2 Sb at 2.20 to 2.28 Å, and one Ga atom has moved 1.6 Å towards it.", "The defect's own relaxation in HSE06 gained 0.00 eV at +1, 0.00 eV at 0 and 0.02 eV at −1."], "on DD-RSH-CAM": ["Our DFT code then relaxed the perfect cell and three of the defect's structures in DD-RSH-CAM, on the same lattice but without dispersion forces. The perfect cell's atoms hardly moved. The valence-band top is the perfect cell's highest level, moved by DD-RSH-CAM's step from its k-point to the true top, and the gap of 1.0 eV is DD-RSH-CAM's by our DFT code. DD-RSH-CAM's share of exact exchange falls from 100% at short range to 7% at long range, which is the inverse of the crystal's electronic permittivity, and is half way between at 0.4 Å.", "At each structure's end our DFT code searched for a lower electronic state, with the net spin free. The atoms were held in that search, so it can miss a state that is lower only once they have moved. For the states that count it found none more than 0.03 eV lower.", "With r²SCAN+rVV10, VASP also relaxed the states that are stable or nearly so in a larger supercell, of 128 atoms whose images lie 17.3 Å apart, and corrected them likewise. That changed their energies by +0.01 eV at +1 and +0.05 eV at −1. In that cell they and the perfect crystal were last relaxed with four k-points in place of one, which by itself changed their energies by up to 0.07 eV. One more state was run in that cell, but at a charge of 0, a carrier that was held in the first cell didn't stay localised there by our test, which can be too strict, so its energy is less sure. DD-RSH-CAM wasn't run in that cell, and its energies at those charges are given the same changes. Any other charge takes the change of the nearest one that was repeated.", "As the Fermi level rises through the gap, the defect's charge goes from +1 to −1. (+1/−1) lies 0.64 eV above the valence-band top and 0.38 eV below the conduction-band bottom. It takes more than one electron at once (negative U), and there the charge 0 lies 0.32 eV higher.", "Counting from the valence-band top, the study from r²SCAN+rVV10's energies, in HSE06's gap of 0.9 eV, has (+1/−1) at 0.54 eV. That puts (+1/−1) 0.34 eV below HSE06's conduction-band bottom.", "At a charge of +1, it has 4 Sb at 2.34 to 2.43 Å and 1 Ga at 2.75 Å, and one Ga atom has moved 2.7 Å away from it. At a charge of −1, it has 2 Ga at 2.01 to 2.10 Å and 2 Sb at 2.20 to 2.27 Å, and one Ga atom has moved 1.6 Å towards it.", "The defect's own relaxation in DD-RSH-CAM gained 0.01 eV at +1, 0.01 eV at 0 and 0.03 eV at −1.", "The following capture's numbers are only for information, and aren't settled, since one of its two states isn't counted as stable. At a charge of 0 the defect can capture an electron from the conduction-band bottom, which frees 0.70 eV. The atoms then rearrange, by 19.5 amu^½ Å in mass-weighted distance, and give 0.93 eV to phonons, which is more than that, so it gives off no light. An atom moves by 1.5 Å or more, even to the nearest copy of the final structure. Any error in DD-RSH-CAM's gap passes into these energies. So this capture's relaxation probably includes a step from one well to another, which one pair of parabolas doesn't describe, and no phonon energy, Huang–Rhys factor, barrier or width is given. The two charges' structures weren't found in matching places and orientations, and copies that are alike in the crystal can differ in energy in this supercell at its one k-point. So the final state was relaxed again from its copy nearest the initial structure, and ended 0.10 eV higher. The relaxation above is to the state as first found, and is unsure by at least that difference, which is 11% of it. This capture is at the level (0/−1), 0.32 eV above the valence-band top and 0.70 eV below the conduction-band bottom. That isn't among the levels above, since the state at a charge of 0 misses being stable by 0.32 eV where it comes nearest. In that state, with one unpaired electron and 59% of the atoms' spin on one B, four Sb and two Ga, it has 4 Sb at 2.39 to 2.43 Å and 1 Ga at 2.43 Å, and one Ga atom has moved 2.6 Å away from it."]}, "run_times": ["HSE06 single point, with a search for lower states, in our DFT code (54 atoms): 175 s on 8 vCPUs (AMD EPYC).", "HSE06 relaxation, with a search for lower states, in our DFT code, 4 runs (54 to 55 atoms): 77 to 707 s each on 8 vCPUs (AMD EPYC, Intel Xeon).", "HSE06 band edges of the host in our DFT code (2 atoms): 7 s on 16 vCPUs (AMD EPYC).", "DD-RSH-CAM single point, with a search for lower states, in our DFT code, 2 runs (54 to 55 atoms): 108 to 216 s each on 8 vCPUs (AMD EPYC).", "DD-RSH-CAM relaxation, with a search for lower states, in our DFT code, 5 runs (54 to 55 atoms): 134 to 949 s each on 8 vCPUs (AMD EPYC, Intel Xeon).", "DD-RSH-CAM band edges of the host in our DFT code (2 atoms): 6 s on 16 vCPUs (AMD EPYC).", "HSE06 single point of a reference in our DFT code (12 atoms): 18 s on 8 vCPUs (AMD EPYC).", "r²SCAN+rVV10 single point, with a search for lower states, in our DFT code, 3 runs (54 to 55 atoms): 44 to 120 s each on 8 vCPUs (AMD EPYC, Intel Xeon).", "r²SCAN+rVV10 single point of a reference in our DFT code (12 atoms): 3 s on 8 vCPUs (AMD EPYC)."]}